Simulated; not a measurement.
{"formula": "LiPbAuS2", "space_group": "P2/c", "property": "refractive index and optical absorption", "method": {"name": "r²SCAN by independent particles, moved to HSE06's gap, without excitons, local fields, phonons or spin–orbit coupling", "program": "dft", "known_error": "In our tests on 54 crystals with direct gaps over 1.2 eV, it missed the refractive index measured below the gap by 3% on average, while Abbe numbers were about a quarter too high, and absorption near the edge was often only half the measured."}, "notes": ["If p, d or f levels of Pb and Au form a band edge, spin–orbit coupling mixes them, which can shrink the spread between polarisations.", "The onsets share the error of HSE06's gap. In our tests on 56 compounds of Tl, Pb or Bi, HSE06 without spin–orbit coupling missed the measured gap by 0.5 eV on average, and was usually too wide.", "The remaining notes are on the crystal's structure and ground state.", "Without spin–orbit coupling, the gap in r²SCAN of a compound of Pb, Bi or Po can be far wider than the real one, as it is in PbTe and Bi₂Te₃.", "With spin–orbit coupling a gap in r²SCAN is usually too narrow, so it needn't be nearer the real one than the gap without."], "caution": "Some of these results are doubtful; see the notes after them.", "values": {"refractive_index_at_long_wavelengths": 2.81, "electronic_permittivity": 7.89, "refractive_index_at_589_nm": 3.14, "refractive_index_at_589_nm_by_polarisation": {"at 26° from c": 2.99, "at 13° from a": 3.18, "along b": 3.25}, "birefringence_at_long_wavelengths": 0.21, "birefringence_at_589_nm": 0.258, "abbe_number": null, "onset_of_direct_absorption_at_1_per_μm_eV": 2.53, "onset_above_band_gap_eV": 1.42, "onset_of_direct_absorption_at_10_per_μm_eV": 2.95, "direct_absorption_at_589_nm_per_μm": 0.51, "efficiency_of_an_ideal_solar_cell_0.5_μm_thick_by_direct_absorption_percent": 6.7}, "structure": {"cell": {"a": 6.847, "b": 4.673, "c": 7.2, "beta": 102.38}, "sites": [["Li", "2e", 0, 0.4885, 0.25], ["Pb", "2f", 0.5, 0.85, 0.25], ["Au", "2a", 0, 0, 0], ["S", "4g", 0.2657, 0.3115, 0.0398]], "relaxed_in": "r²SCAN", "starting_structure": "a calculated one from the Alexandria database"}, "ground_state": {"method": "r²SCAN", "program": "dft", "energy_above_hull_meV_per_atom": 54, "magnetic_order": "none"}, "notes_on_the_results": {"notes": ["Every transition is moved up by 0.43 eV, which makes the least direct gap 2.04 eV, as in HSE06. The band gap in HSE06 is 1.11 eV, and without phonons nothing is absorbed between the two.", "The transition across r²SCAN's least direct gap, at Γ, is allowed: its Kane energy 2|p|²/m is 1.04 eV, as a mean over polarisations.", "Direct absorption that is under 1 per μm, but can still matter in a thick piece, begins at the least direct gap of 2.04 eV.", "Some polarisation reaches 1 per μm at 2.07 eV, and at 2.74 eV all of them do, a spread of 0.67 eV. The first polarisation lies at 8° from c and the last at 28° from a, 83° apart. In between, the strongest absorption falls back to 1.9 per μm, at 2.56 eV.", "Up to 9 eV, the mean ε₂, smoothed by 0.1 eV, has a peak of 14 at 4.5 eV.", "Light of 589 nm lies above the direct gap, so the index there is the real part of a complex one, which we haven't tested and which can change fast with the wavelength. The mean index rises by 0.3341 from 656 to 486 nm, for an Abbe number of 6.4, which doesn't count, since the crystal absorbs at or near those wavelengths.", "Sunlight (AM1.5G) offers 44.1 mA/cm² above the band gap of 1.11 eV, of which a film 500 nm thick on a mirror, with no reflection at its front, absorbs 9.5 by direct transitions. With only the radiative loss of a perfect absorber with that gap, a film's efficiency would be 6.7%. With so indirect a gap a real film also absorbs with a phonon's help, as silicon does, and could be far more efficient.", "Spin–orbit coupling, which is left out, narrows the least direct gap by 0.23 eV, and may move the onsets by as much. The absorption at 589 nm could then be much stronger."]}, "run_times": {"this_property": ["HSE06 single point with band energies (10 atoms, 72 k-points, bands at 2 k-points): 20 s on 16 vCPUs (Intel Xeon).", "r²SCAN single point with independent-particle optics (10 atoms, 150 k-points, 75-point k-mesh for the optics, 91 bands, k·p interpolation between the k-points): 58 s on 4 vCPUs (Intel Xeon).", "r²SCAN single point with independent-particle optics (10 atoms, 150 k-points, 1 k-point for the optics, 18 empty bands): 26 s on 4 vCPUs (Intel Xeon).", "Together these used 11 vCPU-minutes."]}}